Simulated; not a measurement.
{"formula": "LiPr2(CN2)2F3", "space_group": "C2/c", "property": "vacancy", "of": {"defect": "Li vacancy", "charge": 0}, "method": {"name": "r²SCAN supercell, relaxed in a fixed cell", "program": "our DFT code", "known_error": "In 25 pure metals the vacancy's energy was 0.3 eV from the measured one on average and up to 1.1 eV off, and five vacancies other than O's in compounds with a gap were 0.2 to 1.1 eV too low; no alloy or metallic compound was checked, and of magnetic compounds only two oxides, whose O vacancies were 0.3 and 0.9 eV too high."}, "notes": ["It is in a supercell of 96 atoms that repeats every 10.8 Å.", "The 4f electrons of Pr are held in the core, so a vacancy's electrons or holes can't change their number here. If they do in the real crystal, the vacancy takes less energy.", "In the compound the chemical potential of Li is at most its element's, and wherever it is lower, the vacancy costs less by as much.", "Only the neutral defect was calculated, though in a crystal with a gap a charged one may cost less.", "The remaining notes are on the crystal's structure and ground state.", "Pr is calculated as trivalent, with its 4f electrons held in the core, so their moment and levels are left out. Its PAW file is pslibrary's, regenerated with an added f projector that was set by agreement with VASP.", "Pr's filled 4f level can really lie above the anions' bands, and narrow the gap greatly.", "The gap in r²SCAN is usually too narrow, unless a real 4f level lies inside it."], "caution": "Some of these results are doubtful; see the notes after them.", "structure": {"cell": {"a": 11.631, "b": 6.591, "c": 8.531, "beta": 115.26}, "sites": [["Li", "4e", 0, 0.0947, 0.25], ["Pr", "8f", 0.2133, 0.4953, 0.3322], ["C", "8f", 0.0241, 0.2504, 0.9528], ["N", "8f", 0.086, 0.2017, 0.6331], ["N", "8f", 0.1364, 0.2997, 0.0362], ["F", "4e", 0, 0.3929, 0.25], ["F", "8f", 0.1862, 0.1227, 0.3654]], "relaxed_in": "r²SCAN", "starting_structure": "a calculated one from the Materials Project"}, "values": {"formation_energy_with_its_atom_put_in_its_element_eV": 4.16, "the_same_with_no_atom_moved_eV": 4.69, "element_as": "bcc Li (space group Im-3m)", "change_of_net_moment_without_4f_moments_muB": 1.0}, "ground_state": {"method": "r²SCAN", "program": "our DFT code", "energy_above_hull_meV_per_atom": 0, "magnetic_order_without_4f_moments": "none"}, "notes_on_the_results": {"notes": ["Relaxing moves the nearest atoms: 3 F by 0.19 Å outwards on average.", "The crystal's gap in r²SCAN is 4.14 eV, and the vacancy leaves 1.0 empty states about 0.1 eV above the valence band.", "Many real oxides, nitrides and halides trap a hole on one or two anions beside a cation's vacancy, and a functional without exact exchange tends to spread it. So such a vacancy's empty levels may lie much deeper in the gap, and nothing here shows that it is a shallow acceptor.", "A learned potential (PET-OMat) gave DFT its first guess, and found no other low minimum by pushing the atoms around this vacancy."]}, "run_times": {"this_property": ["The learned potential PET-OMat, relaxations of a supercell with a vacancy (95 atoms, 1 defect position): 71 s on 16 vCPUs (Intel Xeon).", "Our DFT code, r²SCAN relaxation in a fixed cell, 3 runs (9 k-points): from 31 s (96 atoms, 6 steps) to 77 s (95 atoms, spin-polarised, 6 steps) on 16 vCPUs (AMD EPYC), summing to 2.4 min.", "Our DFT code, r²SCAN single point, 4 runs (95 atoms, spin-polarised): from 41 s (9 k-points) to 63 s (12 k-points) on 16 vCPUs (AMD EPYC), summing to 3.3 min.", "Our DFT code, r²SCAN single point, 2 runs (24 atoms): 12 s (36 k-points) and 14 s (48 k-points) on 4 vCPUs (Intel Xeon).", "Together these used 1.9 vCPU-hours.", "Its runs, timed or not, include those on the perfect crystal, but not any shared ones behind its element's energy."]}}